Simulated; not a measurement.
{"formula": "Sr2MgAs2", "space_group": "Cmc2_1", "property": "point defect", "of": {"defect": "La on Sr's site", "site": ["Sr", "4a", 0, 0.0366, 0]}, "method": {"name": "r²SCAN+rVV10 supercell at one k-point, searched from several starting structures in PBEsol, corrected for its size, and set against HSE06's band edges", "program": "VASP 6.6.1, with our DFT code for the band edges and the permittivity, and pydefect 0.10.1 for the correction", "known_error": "Twenty donors' levels were 0.15 eV from measured ones on average, but the seven deeper than 0.1 eV were 0.4 off and the worst 1.4; formation energies were 0.5 eV off for Schottky and Frenkel pairs, nearly all in halides, and a like calculation of neutral oxygen vacancies was 0.8 eV off."}, "notes": ["Charges from +1 to −1 were calculated, in a supercell of 50 atoms whose images lie 11.6 Å apart. There, at one mean-value k-point, away from Γ, VASP relaxed twelve defect structures with PBEsol, and then, with r²SCAN+rVV10, the best at each charge that the defect held. A relaxation stops, often at its first step in the second functional, once it is predicted to gain under 4 meV more in the first or 8 meV in the second, and that gain is counted. One that runs out of steps may have up to 50 meV left. The size correction (after Kumagai and Oba) uses a static permittivity of 13.5 to 14.2 by axis. Of two sites it is on the one that is lowest at a charge of +1, by 0.14 eV in PBEsol. Its other charges were started only there, and on another site its levels may differ.", "Only the nearest neighbours are listed, so longer bonds may be left out.", "The remaining notes are on the crystal's structure and ground state.", "The gap in r²SCAN+rVV10 is typically 20 to 30% too narrow, by our tests."], "caution": "Some of these results are doubtful; see the notes after them.", "structure": {"cell": {"a": 4.438, "b": 16.758, "c": 7.66}, "sites": [["Sr", "4a", 0, 0.0366, 0], ["Sr", "4a", 0, 0.2037, 0.3339], ["Mg", "4a", 0, 0.405, 0.1493], ["As", "4a", 0, 0.1713, 0.7329], ["As", "4a", 0, 0.44, 0.7966]], "relaxed_in": "r²SCAN+rVV10", "starting_structure": "a calculated one, made by putting other elements into a structure from the Materials Project or the Crystallography Open Database and relaxing it with the learned potential PET-OMat"}, "values": {"host_band_gap_eV": 1.85, "stable_charges": [1, 0], "further_charges_may_be_stable": true, "transition_levels": [{"charges": "+1/0", "above_valence_band_eV": 1.82, "below_conduction_band_eV": 0.03, "kind": "shallow donor"}], "formation_energy_with_fermi_level_at_valence_band_top_eV": {"+1": -0.84, "0": 0.98}, "formation_energy_with_fermi_level_in_mid_gap_eV": 0.08, "growth_for_these_energies": {"favours_the_defect": "most", "chemical_potentials_from_elements_at_0_K_eV": {"La": -0.98, "Sr": -0.52}, "in_equilibrium_with": ["elemental Mg", "solid LaAs from the Materials Project"]}}, "ground_state": {"method": "r²SCAN+rVV10", "program": "our DFT code", "energy_above_hull_meV_per_atom": 0, "magnetic_order": "none"}, "notes_on_the_results": {"notes": ["Aligned by the mean electrostatic potential, HSE06's valence-band top lies 0.23 eV below r²SCAN+rVV10's, and its conduction-band bottom 0.07 eV above r²SCAN+rVV10's, whose gap is 1.54 eV with the supercell's settings. Unless it is said below, a deep level stays put while those edges move, so its depth changes by that edge's shift.", "The level (+1/0) is shallow: no deeper state of its electron was found by a search that began in PBEsol, and a hydrogen-like model with a calculated band mass of 0.37 free-electron masses binds it by roughly 0.026 eV.", "At a charge of +1, it has 5 As at 2.96 to 3.15 Å and 4 Mg at 3.34 to 3.65 Å, where Sr had 5 As at 3.05 to 3.20 Å and 4 Mg at 3.33 to 3.62 Å.", "Where La has a partly filled d or f shell, its levels are less sure, since r²SCAN misplaces such a shell. At a charge of −1 the extra electrons spread widely from each of the search's usual starting structures that settled in PBEsol, whose conduction band lies too low. So four distorted starting structures were relaxed again at a k-point where that band lies 0.23 eV higher. None gave a settled structure with those electrons localised in the gap. A DX centre isn't ruled out.", "With the Fermi level at the valence-band top, the formation energy is 3.35 eV at a charge of −1. By these runs that charge is never stable, and in a larger cell the defect may not keep it.", "With the Fermi level less than 0.84 eV above the valence-band top its energy is below zero, so it would form until it had pushed the Fermi level back."]}, "run_times": {"this_property": ["Our DFT code, r²SCAN single point, 2 runs (10 atoms): 8 s (45 k-points) and 20 s (160 k-points) on 4 vCPUs (AMD EPYC).", "Our DFT code, r²SCAN single point with band energies, 3 runs (10 atoms): from 11 s (45 k-points, bands at 9 k-points) to 27 s (45 k-points, bands at 62 k-points) on 4 vCPUs (AMD EPYC), summing to 53 s.", "Our DFT code, HSE06 single point with band energies (10 atoms, 45 k-points, bands at 3 k-points): 84 s on 16 vCPUs (AMD EPYC).", "Our DFT code, r²SCAN DFPT Γ-point phonons, permittivity and Born charges with their ground state (10 atoms, 48 k-points, 324-point k-mesh for the density and further k-points of its own for the field's response): 1.7 min on 16 vCPUs (AMD EPYC).", "pydefect, finite-size charge corrections, 13 runs: 2 to 3 s each on 4 vCPUs (AMD EPYC), summing to 32 s.", "Its runs, timed or not, include those on the perfect crystal, and any on an element, but not those behind its hull of competing phases."]}}